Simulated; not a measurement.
{"formula": "Zn(NO3)2", "space_group": "Pa-3", "property": "refractive index and optical absorption", "method": {"name": "r²SCAN by independent particles, moved to HSE06's gap, without excitons, local fields, phonons or spin–orbit coupling", "program": "dft", "known_error": "In our tests on 54 crystals with direct gaps over 1.2 eV, it missed the refractive index measured below the gap by 3% on average, while Abbe numbers were about a quarter too high, and absorption near the edge was often only half the measured."}, "notes": ["The nitrate ion also absorbs light near 4.1 eV, by an excitation within the ion, which a band gap leaves out (in water at 303 nm: Holliman et al., 2017, Sci. Rep. 7, 11105).", "Coordinates of k are in the reciprocal axes of the conventional cell.", "The remaining notes are on the crystal's structure and ground state.", "The gap in r²SCAN is typically 20 to 30% too narrow, by our tests."], "caution": "The crystal's structure or ground state is in some doubt; see the notes after the results.", "values": {"refractive_index_at_long_wavelengths": 1.68, "electronic_permittivity": 2.81, "refractive_index_at_589_nm": 1.7, "abbe_number": 40, "onset_of_direct_absorption_at_1_per_μm_eV": 5.62, "onset_above_band_gap_eV": 0.1, "onset_of_direct_absorption_at_10_per_μm_eV": 6.77, "direct_absorption_at_589_nm_per_μm": 0, "efficiency_of_an_ideal_solar_cell_0.5_μm_thick_by_direct_absorption_percent": 0.0}, "structure": {"cell": {"a": 7.483}, "sites": [["Zn", "4a", 0, 0, 0], ["N", "8c", 0.3232, 0.3232, 0.3232], ["O", "24d", 0.0561, 0.7081, 0.3173]], "relaxed_in": "r²SCAN", "starting_structure": "a calculated one from the Materials Project"}, "ground_state": {"method": "r²SCAN", "program": "dft", "energy_above_hull_meV_per_atom": 6, "magnetic_order": "none"}, "notes_on_the_results": {"notes": ["Every transition is moved up by 1.55 eV, which makes the least direct gap 5.57 eV, as in HSE06. The band gap in HSE06 is 5.52 eV, and without phonons nothing is absorbed between the two.", "The transition across r²SCAN's least direct gap, at a point near k = (0.12, 0.12, 0.12), is weak: its Kane energy 2|p|²/m is 0.01 eV, as a mean over polarisations. That is summed over the 3 transitions within about 0.03 eV of the lowest. The first transition at that point whose mean Kane energy is 1 eV or more lies 1.44 eV higher.", "Up to 13 eV, the mean ε₂, smoothed by 0.1 eV, has peaks of 11 at 7.2 eV, 1.4 at 9.1 eV, 1.5 at 10.1 eV and 1.2 at 10.9 eV.", "The onsets share the error of HSE06's gap. In our tests on crystals other than halides to which it gave 4 to 6 eV, HSE06 missed 14 measured band gaps by 0.4 eV on average, nearly always too narrow, and 28 edges of absorption by as much, either way.", "The remaining notes are on the crystal's structure and ground state.", "The crystal lies 6 meV per atom above another structure of this formula, one built by analogy with a form of CoN₂O₆, in space group R-3."]}, "run_times": {"this_property": ["HSE06 single point with band energies (36 atoms, 3×3×3 k-mesh, bands at 5 k-points): 51 s on 16 vCPUs (AMD EPYC).", "r²SCAN single point with independent-particle optics, 2 runs (36 atoms, 54 k-points): 25 s (1 k-point for the optics, 58 empty bands) and 7.5 min (96 empty bands, k·p interpolation between the k-points) on 4 vCPUs (AMD EPYC).", "Together these used 45 vCPU-minutes."]}}